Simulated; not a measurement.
{"formula": "ZrGe2O6", "space_group": "C2/c", "property": "doping limits", "method": {"name": "r²SCAN supercells of the charged native defects, at one k-point, corrected for their size, and set against HSE06's band edges", "program": "VASP 6.6.1, with our DFT code for the band edges and the permittivity, and pydefect 0.10.1 for the correction", "known_error": "Where two crystals' limits differed by 0.75 eV or more, the one with the lower value had reached the higher measured carrier density in 26 of 26 p-type pairs, mostly against three oxides, and 36 of 47 n-type ones, and in wide gaps the limits can be too hopeful by 0.7 eV or more."}, "notes": ["The limits are from vacancies of Zr, Ge and O; interstitial Zr, Ge and O; the antisites O on Zr, O on Ge, Zr on O, Ge on O and Ge on Zr. Net charges are in brackets, with any spin. With its electrons paired, each is taken at its usual charges, or, if it has none, at growing charges of both signs, up to one that is too great for it, and beyond 4 only as far as its ions' full charges lead. Unpaired electrons are tried where one of those states has a level for them. A listed state needn't be the defect's stable one anywhere in the gap, and at a high charge may include carriers that the host traps beside it. The supercell has 72 atoms, and its images lie 10.2 Å apart. There, at one mean-value k-point, away from Γ, VASP relaxed 111 defect structures with PBEsol, and then, with r²SCAN, each defect's best at each charge that it held. A relaxation stops, often at its first step in the second functional, once it is predicted to gain under 4 meV more in the first or 8 meV in the second, and that gain is counted. One that runs out of steps may have up to 50 meV left. The size correction (after Kumagai and Oba) uses a static permittivity of 7.7 to 9.5 by axis.", "A limit is the Fermi level at which the first of these native defects costs nothing, and says nothing of whether a dopant dissolves or is shallow.", "The remaining notes are on the crystal's structure and ground state.", "The gap in r²SCAN is typically 20 to 30% too narrow, by our tests."], "caution": "Some of these results are doubtful; see the notes after them.", "values": {"host_band_gap_eV": 6.05, "p_type_limit_above_valence_band_eV": 1.96, "n_type_limit_below_conduction_band_eV": null, "growth_for_these_limits": "the best for each doping", "are_only_lower_bounds": true}, "structure": {"cell": {"a": 10.239, "b": 9.358, "c": 5.659, "beta": 109.38}, "sites": [["Zr", "4e", 0, 0.1094, 0.25], ["Ge", "8f", 0.2014, 0.4182, 0.2507], ["O", "8f", 0.1159, 0.0618, 0.6303], ["O", "8f", 0.1339, 0.492, 0.9538], ["O", "8f", 0.1455, 0.2426, 0.23]], "relaxed_in": "r²SCAN", "starting_structure": "a calculated one from the Alexandria database"}, "ground_state": {"method": "r²SCAN", "program": "our DFT code", "energy_above_hull_meV_per_atom": 69, "magnetic_order": "none"}, "notes_on_the_results": {"notes": ["Aligned by the mean electrostatic potential, HSE06's valence-band top lies 0.83 eV below r²SCAN's, and its conduction-band bottom 0.37 eV above r²SCAN's, whose gap is 4.86 eV with the supercell's settings. HSE06 can make a gap this wide too narrow, and both limits too hopeful. In our tests the limits were up to 0.7 eV too hopeful in main-group oxides and nitrides, and the gaps fell shortest in salts, while those of titanates and a tantalate were about right. The chemical potentials are bounded by the crystal's competing phases, calculated in our DFT code with r²SCAN at 0 K, and by O₂ at 1000 K and 1 bar, with free energies from CODATA and the NIST-JANAF tables. Any lower form of its own formula is ignored. These energies put the crystal 69 meV per atom above its competing phases of other formulas, so it is taken as level with them, which narrows the chemical potentials' range or fixes them. No growth is in equilibrium with so unstable a crystal. Its own atoms' chemical potentials are on average 0.07 eV higher than those that are used, and one element's may be many times that, which could shift a limit either way.", "p-type limit: 1.96 eV, counted from the valence-band top into the gap. With the Fermi level there, the O vacancy (2+) costs nothing. This is with chemical potentials, counted from the elements at 0 K, of −9.15 eV for Zr, −3.25 eV for Ge and −1.10 eV for O, in equilibrium with O₂ gas at 1000 K and 1 bar, solid GeO₂ from the Materials Project and solid ZrGeO₄ from the Materials Project.", "In that growth, with the Fermi level at the valence-band top, the formation energies, in the order in which the donors would pin it, are −3.91 eV for the O vacancy (2+), −2.67 eV for interstitial Ge (2+), −4.72 eV for Ge on O (4+), −4.26 eV for interstitial Ge (4+), −3.13 eV for interstitial Ge (3+, spin 1/2), 0.23 eV for Ge on O (2+), 5.75 eV for O on Ge (2+), 10.10 eV for O on Zr (2+) and 6.70 eV for O on Ge (+, spin 1/2). For interstitial Zr (4+), interstitial Zr (3+), a lower form of interstitial Ge (4+), a lower form of interstitial Ge (3+, spin 1/2), a lower form of O on Zr (2+), Zr on O (2+), Zr on O (4+), Zr on O (6+), a lower form of Ge on O (2+), a lower form of Ge on O (4+), Ge on O (6+), Ge on O (3+), Ge on O (+) and Ge on O (5+) there is only a rough estimate from PBEsol, by which each would pin the Fermi level later. Around the O vacancy (2+), one Ge atom nearby moves 1.4 Å away from the site, and then has 4 O at 1.73 to 1.89 Å, while one other Ge atom moves 0.8 Å away from the site.", "n-type limit: not settled, since the whole cell rearranged around one form of Ge on O (4−), which might pin first. The structures that did settle put it at 0.74 eV or more, counted from the conduction-band bottom into the gap. With the Fermi level at that value, Ge on Zr (2−) costs nothing. This is with chemical potentials, counted from the elements at 0 K, of −5.90 eV for Zr, 0.00 eV for Ge and −2.73 eV for O, in equilibrium with elemental Ge, solid GeO₂ from the Materials Project and solid ZrGeO₄ from the Materials Project.", "In that growth, with the Fermi level at the conduction-band bottom, the formation energies, in the order in which the acceptors would pin it, are −1.49 eV for Ge on Zr (2−), −1.30 eV for interstitial O (2−), −2.07 eV for the Zr vacancy (4−), −0.82 eV for Ge on O (2−), −0.15 eV for Ge on Zr (−, spin 1/2), 0.51 eV for Zr on O (4−), 0.91 eV for Ge on O (4−), 0.85 eV for the Zr vacancy (3−, spin 1/2), 1.26 eV for O on Zr (4−), 2.40 eV for O on Zr (6−), 1.27 eV for Zr on O (3−, spin 1/2), 2.33 eV for O on Zr (5−, spin 1/2), 1.61 eV for Ge on O (3−, spin 1/2), 0.57 eV for Ge on O (−, spin 1/2), 3.38 eV for O on Zr (3−, spin 1/2), 4.12 eV for O on Ge (3−, spin 1/2), 1.57 eV for interstitial O (−, spin 1/2), 3.15 eV for Zr on O (2−), 5.77 eV for O on Zr (2−), 6.73 eV for O on Ge (2−), 4.59 eV for Zr on O (−, spin 1/2), 9.41 eV for O on Zr (−, spin 1/2) and 10.00 eV for O on Ge (−, spin 1/2). Where a defect costs more at a greater charge, by these energies it never takes that charge with the Fermi level in the gap. For the Ge vacancy (4−), a lower form of O on Zr (6−), O on Ge (4−) and O on Ge (6−) there is only a rough estimate from PBEsol, by which each would pin the Fermi level later. Ge on Zr (2−) has 3 O at 1.99 to 2.07 Å, where Zr had 6 O at 1.97 to 2.23 Å (of which 3 O are now 2.57 to 2.72 Å away), and lies 0.3 Å off the site, and one O atom has moved 0.7 Å off its site.", "O on Zr (4+), O on Zr (+), O on Ge (4+) and O on Ge (3+) are left out, since each doesn't hold that charge here, and takes electrons from the valence band or from distant atoms. O on Zr (3+) is left out, since it gave no energy, so a limit may in truth lie deeper in the gap. Whether a defect holds a charge was tested only in PBEsol or r²SCAN, so a state that is left out might be held with the Fermi level between r²SCAN's band edge and HSE06's. A hole or an electron in a wide orbital that is made of a band's own states is taken to move with that band's edge from r²SCAN to HSE06. The formation energies above include that change, which is 1.66 eV for O on Zr (2+)."]}, "run_times": {"this_property": ["Our DFT code, r²SCAN single point (18 atoms, 36 k-points): 9 s on 4 vCPUs (AMD EPYC).", "Our DFT code, HSE06 single point with band energies (18 atoms, 24 k-points, bands at 1 k-point): 59 s on 16 vCPUs (AMD EPYC).", "Our DFT code, r²SCAN single point with band energies (18 atoms, 75 k-points, bands at 4 k-points): 16 s on 4 vCPUs (AMD EPYC).", "Our DFT code, r²SCAN DFPT Γ-point phonons, permittivity and Born charges with their ground state (18 atoms, 36 k-points, further k-points of its own for the field's response): 51 s on 16 vCPUs (AMD EPYC).", "pydefect, finite-size charge corrections, 143 runs: 2 to 4 s each on 4 vCPUs, summing to 6.3 min.", "Its runs, timed or not, include those on the perfect crystal, and any on an element, but not those behind its hull of competing phases."]}}